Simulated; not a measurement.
{"formula": "FePd5Pt6", "space_group": "Immm", "property": "plasma frequency and Fermi velocity", "method": {"name": "r²SCAN", "program": "The DFT code and BoltzTraP2 26.3.1", "known_error": "In our tests on 28 metals, its plasma frequencies missed the measured ones by 13% in the median and were mostly too high, most of all in the magnets Fe and FeSn, at 1.7 and 2.6 times the measured."}, "notes": ["BoltzTraP2 interpolated the bands from 11197 irreducible k-points. The sums over the Fermi surface are at 300 K, without spin–orbit coupling. The plasma frequency is Drude's, unscreened. All electrons are taken to have one mean free path λ, which isn't calculated. Correlations that make electrons heavier are left out.", "These are the figures of the magnetic order that is given, and can change much with that order.", "The remaining notes are on the crystal's structure and ground state.", "r²SCAN puts the magnetic metals Cr, Fe and Co too low in energy beside many of their compounds, so one that has been made can seem unstable, most of all where that element is among its competing phases.", "r²SCAN can give a metal moments that are too large, or that the real one lacks, and can choose the wrong order."], "values": {"plasma_frequency_eV": 5.03, "rms_fermi_velocity_1e5_m_per_s": 3.8, "resistivity_times_mean_free_path_1e-16_ohm_m2": 9.23, "lowest_plasma_frequency_eV": 4.79, "highest_plasma_frequency_eV": 5.3, "resistivity_times_mean_free_path_along_best_axis_1e-16_ohm_m2": 8.32, "resistivity_times_mean_free_path_along_worst_axis_1e-16_ohm_m2": 10.1, "spin_polarisation_of_current_percent": 36}, "structure": {"cell": {"a": 3.885, "b": 7.864, "c": 11.715}, "sites": [["Fe", "2a", 0, 0, 0], ["Pd", "2d", 0.5, 0, 0.5], ["Pd", "4i", 0, 0, 0.3365], ["Pd", "4j", 0.5, 0, 0.165], ["Pt", "4h", 0, 0.2595, 0.5], ["Pt", "8l", 0, 0.2454, 0.1651]], "relaxed_in": "r²SCAN", "starting_structure": "a calculated one from the Alexandria database"}, "ground_state": {"method": "r²SCAN", "program": "dft", "energy_above_hull_meV_per_atom": 7, "magnetic_order": "ferromagnetic"}, "notes_on_the_results": {"notes": ["The plasma frequency is 5.30 eV along a, 4.98 along c and 4.79 along b, with a root mean square of 5.03.", "The resistivity times λ is 8.32 × 10⁻¹⁶ Ω m² along a, 9.43 along c and 10.1 along b, with a harmonic mean of 9.23.", "The mean plasma frequency is 4.15 eV for the majority spin and 2.84 eV for the minority spin, which add in squares. In these sums the two spins have 0.38 and 0.62 states per eV and atom, with root-mean-square velocities of 5.09 and 2.73 × 10⁵ m/s. With one relaxation time, the current's spin polarisation is 36%, in favour of the majority spin."]}, "run_times": {"this_property": ["r²SCAN single point with band energies, 56 runs (12 atoms, 640 k-points, spin-polarised): from 25 s (bands at 76 k-points) to 93 s (bands at 320 k-points) on 16 vCPUs, summing to 51 min.", "BoltzTraP2, band interpolation and Boltzmann transport, 4 runs (12 atoms): from 9 s (20 bands, 76 irreducible k-points) to 21 s (21 bands, 1,319 irreducible k-points) on 4 vCPUs (AMD EPYC), summing to 53 s.", "BoltzTraP2, band interpolation and Boltzmann transport, 2 runs (12 atoms, 22 bands): 86 s (3,789 irreducible k-points) and 6.1 min (11,197 irreducible k-points) on 32 vCPUs.", "Together these used 18 vCPU-hours."]}}